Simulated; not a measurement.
{"step": "Co(CH2CHCH2)* → Co(CH2CHCH)* + H*", "face": "CoSi₂(110)", "about": "Part of a network of reactions for the thermal atomic layer deposition of CoSi2 on itself. The slab was cut from the crystal at rev-vdW-DF2's lattice (a = 5.349 Å), and is 7.6 Å thick, with its lowest 60% of atoms held and Co and Si outermost. In rev-vdW-DF2 its surface energy is 16% above that of the lowest face that was tried, (111), at chemical potentials midway between those of the film's equilibria with its two neighbouring solids. In rev-vdW-DF2's tests of this slab with Cl, CO and an adatom, a finer k-mesh than the energies' moved an energy of adsorption by up to 0.03 eV (1.8%), a wider cell (where the site was the same) by 0.02 eV (1.3%), and more held layers by 0.03 eV (1.8%), where the percentages are of those energies' mean size.", "method": "Plane-wave PAW DFT in our DFT code. rev-vdW-DF2 made the structures and vibrations, from starts that learned potentials proposed, and r²SCAN+rVV10, optB88-vdW and RPBE are single points on those structures. optB88-vdW is close kin to rev-vdW-DF2, so their agreement shows little, and RPBE has no dispersion, so it binds large fragments too weakly. A star marks what is adsorbed. Each fragment is alone in its cell on a clean face, where a film that grows is crowded and rough. Energies are electronic, with no zero-point energy unless they say so. The slab is Co30Si60, with its lowest 54 atoms held, in a cell of 1.21 nm² by 22.5 Å, with a dipole correction. Its k-mesh is 2×2 shifted for structures and 3×3 shifted for energies, which are extrapolated from a Gaussian smearing of 0.2 eV. Each energy had a search for lower electronic states. rev-vdW-DF2's also tested for a magnet, and the other methods have spin only where it found one. Wavenumbers are with the slab held still, so by the reduced mass the stretch of a bond to one of its atoms is too low, by up to about half where that atom is much the lighter. Reactants and products are each at their lowest found, and apart, from runs that aren't among those timed here. Atoms count as bonded within 1.22 times the sum of their covalent radii plus 0.1 Å, and hollows of different stacking aren't told apart.", "search": "The learned potential PET-MAD began 18 scans and 40 guesses with the bonds half made, and refined the lowest, which it also tried at 24 other places. Another learned potential climbed from 32 copies of the lowest tops. DFT tried 2 of the lowest paths, and a lower one may exist. Moves between sites and conformers are taken to be faster than the step. One calculator jumped between all these structures, which is the likely cause of any warning on its trajectory's energy.", "known_errors": ["Against 15 barriers of small molecules on Ru, Rh, Ir and NiAl, derived from measurements (three are those of functionals that match molecular beams, one of them RPBE), the mean absolute error was 0.41 eV (46% of the mean size) in rev-vdW-DF2, 0.50 (55%) in r²SCAN+rVV10, 0.35 (39%) in optB88-vdW and 0.16 (18%) in RPBE. On average rev-vdW-DF2 put the 7 from the gas 0.56 eV (77%) too low, the 5 splittings on the surface 0.29 eV (31%) too low and the 3 recombinations 0.28 eV (22%) too high. In rev-vdW-DF2, 29 differences between them of over 0.2 eV (0.87 on average) were 58% off, and 86% had the right sign. So rev-vdW-DF2 missed our pass mark (0.2 eV and 25%, with differences under 50% off and 85% right in sign). RPBE met it. Trends between faces are barely tested. No measured case had a halogen, a precursor or a large ligand, or was on Mo or a silicide.", "In all 26 whole reactions that were checked against tabulated enthalpies (of metal halides, carbonyls and RuO₄), all four methods put the way from the gaseous precursor to the film too far uphill, by a mean 1.6 to 1.9 eV a molecule (47% to 57% of the mean size). Their spread doesn't show this error, and how it's shared among the steps is unknown.", "A random 162 steps were searched again on PET-MAD alone, about three times as hard and from another seed. In rev-vdW-DF2 its top was over 0.1 eV lower (about 14% of a typical barrier) in 24, and that much higher in 11. Only 10 of the lower ones were converged saddles that lead to the products, and those were at most 0.5 eV lower.", "As a test of the program alone, VASP made r²SCAN+rVV10 single points on the same structures for 1099 steps of smaller fragments without spin. Its barriers differed from our DFT code's by a mean 0.004 eV (0.6% of their mean size), and by at most 0.03."], "outcome": "The top is a saddle that was converged on DFT's forces, with a negative curvature along its mode. DFT relaxations from its two sides gave the structures before and after it. Those could stop at 0.05 eV/Å, so either may be a shelf and no true minimum.", "top_above_the_reactants_eV": {"rev-vdW-DF2": 0.71, "r²SCAN+rVV10": 0.68, "optB88-vdW": 0.81, "RPBE": 0.81, "range": "0.13 eV, 17% of their mean size (0.13 eV without RPBE)"}, "reaction_energy_eV": {"rev-vdW-DF2": 0.14, "r²SCAN+rVV10": -0.01, "optB88-vdW": 0.18, "RPBE": 0.28, "range": "0.29 eV, 190% of their mean size (0.19 eV without RPBE)", "signs": "too near zero to tell"}, "rates": {"about": "By transition-state theory, at kT/h over the highest in free energy of the top and the two sides, with no tunnelling, diffusion or count of equivalent paths. Where two fragments meet, a constant is per site, and is to be multiplied by both coverages. The adsorbate's atoms vibrate harmonically on a rigid slab, with imaginary modes and those under 50 cm⁻¹ raised to that, which understates the entropy of what is loosely bound.", "°C": [200, 300, 400], "forward": {"rev-vdW-DF2_zero_point_change_to_the_top_eV": -0.16, "rev-vdW-DF2_prefactor_over_the_top_at_300_°C_per_s": "3.3e+12", "log10_rate_constant_per_s": {"rev-vdW-DF2": [6.6, 7.7, 8.5], "r²SCAN+rVV10": [6.9, 8.0, 8.7], "optB88-vdW": [5.6, 6.8, 7.7], "RPBE": [5.5, 6.8, 7.7], "range": [1.4, 1.2, 1.0], "range_without_RPBE": [1.3, 1.2, 1.0]}}, "backward": {"rev-vdW-DF2_zero_point_change_to_the_top_eV": -0.03, "rev-vdW-DF2_prefactor_over_the_top_at_300_°C_per_s": "1.6e+13", "log10_rate_constant_per_s": {"rev-vdW-DF2": [7.5, 8.5, 9.3], "r²SCAN+rVV10": [6.2, 7.4, 8.4], "optB88-vdW": [6.8, 8.0, 8.8], "RPBE": [7.8, 8.8, 9.5], "range": [1.6, 1.4, 1.1], "range_without_RPBE": [1.3, 1.1, 0.9]}}}, "in_rev-vdW-DF2": {"apart": {"Co(CH2CHCH2)*": "Co to 4 Co and 6 Si; C to 1 Si", "Co(CH2CHCH)*": "Co to 4 Co and 6 Si; C to 1 Co and 1 Si; C to 1 Si", "H*": "H to 1 Co and 1 Si"}, "along_the_path": {"before": {"eV_against_the_top_on_the_structures_mesh": -0.72, "parting_C2–H3_Å": 1.1, "bonded": "Co to 4 Co and 6 Si; C to 1 Si"}, "top": {"eV_against_the_top_on_the_structures_mesh": 0.0, "parting_C2–H3_Å": 1.86, "bonded": "Co to 4 Co and 6 Si; C to 1 Co and 1 Si; H to 1 Co; C to 1 Si"}, "after": {"eV_against_the_top_on_the_structures_mesh": -0.16, "parting_C2–H3_Å": 2.63, "bonded": "Co to 4 Co and 6 Si; C to 1 Co and 1 Si; H to 1 Co and 1 Si; C to 1 Si"}}, "at_the_top": {"bonds_to_the_slab_Å": {"Co1–Si(s)": [2.32, 2.34, 2.43, 2.52, 2.61, 2.76], "Co1–Co(s)": [2.59, 2.6, 2.71, 2.77], "C2–Co(s)": [1.96], "C2–Si(s)": [2.41], "H3–Co(s)": [1.51], "C7–Si(s)": [1.92]}, "own_bonds_Å": {"Co1–C2": 2.06, "C2–H4": 1.1, "Co1–C5": 2.13, "C2–C5": 1.42, "C5–H6": 1.1, "C5–C7": 1.5, "C7–H8": 1.1, "C7–H9": 1.11}, "bader_charge_e": -1.01, "bader_charges_e": {"Co1": -0.01, "C2": -0.34, "H3": -0.07, "H4": 0.04, "C5": -0.1, "H6": 0.04, "C7": -0.61, "H8": 0.02, "H9": 0.03}, "work_function_eV": {"clean": 5.09, "with_it": 4.65}, "d_band_centre_of_the_bonded_atoms_when_clean_eV": -1.32, "largest_move_of_a_slab_atom_Å": 0.41, "wavenumbers_cm-1": "560i 139 155 181 203 251 298 317 399 470 534 611 725 815 897 926 1058 1069 1149 1218 1340 1387 1885 2902 2956 2966 3005", "structure_Å": "Co1 0.00 0.00 0.11; C2 -1.35 -0.30 1.63; H3 -2.82 -1.43 1.52; H4 -1.73 0.53 2.25; C5 -0.15 -0.91 2.04; H6 0.44 -0.41 2.82; C7 0.01 -2.40 1.88; H8 1.04 -2.75 2.04; H9 -0.64 -2.95 2.59; Co(s) 0.70 -1.93 -1.74; Co(s) -0.50 1.60 -1.88; Si(s) 1.41 0.31 -1.95; Si(s) -1.18 -0.62 -1.91; Co(s) -2.36 -1.06 0.13; Co(s) 2.60 0.73 -0.03; Si(s) -0.58 -2.70 0.09; Si(s) -1.93 1.29 -0.09; Si(s) 2.15 -1.46 -0.09; Si(s) 0.79 2.18 0.03"}}, "doubts": ["Some of these results are doubtful; see the notes after them."], "notes_on_the_results": {"doubts": ["The top moves distant atoms of the slab by up to 0.41 Å, so its energy may include a change of the face itself."]}, "run_times": ["a search for a fragment's poses with the learned potential PET-MAD (99 atoms): 1,395 s on 16 vCPUs (Intel Xeon).", "a search for a step's saddles with the learned potential PET-MAD (99 atoms): 1,798 s on 16 vCPUs (Intel Xeon).", "rev-vdW-DF2 search for a saddle and its ends in our DFT code, with the learned potential PET-MAD choosing the steps (99 atoms): 1,305 s on 16 vCPUs (Intel Xeon).", "rev-vdW-DF2 relaxation of a slab in our DFT code (90 atoms): 25 s on 16 vCPUs (AMD EPYC).", "rev-vdW-DF2 single point on a slab in our DFT code, with a search for lower electronic states, 3 runs (90 to 99 atoms): 28 to 228 s each on 16 vCPUs (AMD EPYC).", "r²SCAN+rVV10 single point on a slab in our DFT code, with a search for lower electronic states, 2 runs (90 to 99 atoms): 150 to 234 s each on 16 vCPUs (AMD EPYC, Intel Xeon).", "optB88-vdW single point on a slab in our DFT code, with a search for lower electronic states, 2 runs (90 to 99 atoms): 46 to 85 s each on 16 vCPUs (Intel Xeon).", "RPBE single point on a slab in our DFT code, with a search for lower electronic states, 2 runs (90 to 99 atoms): 50 to 59 s each on 16 vCPUs (Intel Xeon).", "searches for saddles and their ends with a learned potential, and not DFT (99 atoms): 21 s on one shared H100.", "rev-vdW-DF2 force constants of an adsorbate by finite differences in our DFT code, 2 runs (99 atoms): 903 to 1,050 s each on 16 vCPUs (Intel Xeon)."]}